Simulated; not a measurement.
{"formula": "Mg2IrAg2", "space_group": "I4/mmm", "property": "electron–phonon coupling and superconductivity", "method": {"name": "Harmonic phonons and their coupling to the electrons by linear response in PBEsol, with spin–orbit coupling, and then the isotropic Eliashberg equations, with an assumed μ* of 0.13, the conventional value (arXiv:cond-mat/9604124), which we take at the phonons' root mean square energy", "program": "dft", "known_error": "In our tests on 11 heavy superconductors it gave 0.4 to 3.4 times the measured transition temperatures, and typically 0.8 times."}, "notes": ["The mesh of phonons stands for a supercell 14 Å wide. The electrons' smearing of 0.4 eV, with which the phonons were calculated, can hide a weak charge-density wave. For the sums over the Fermi surface, the phonons and their coupling were interpolated onto a much denser mesh.", "A transition temperature of zero means that none was found down to 0.1 K.", "It's in PBEsol since we don't run r²SCAN's linear response with spin–orbit coupling."], "caution": "Some of these results are doubtful; see the notes after them.", "values": {"electron_phonon_coupling_lambda": 0.22, "lambda_by_the_element_that_moves": {"Mg": 0.04, "Ir": 0.07, "Ag": 0.11}, "three_lowest_branches_share_of_lambda_percent": 49, "most_strongly_coupled_share_of_the_zone_that_gives_half_of_lambda_percent": 40, "superconducting_temperature_K": 0.0, "superconducting_temperature_at_other_mu_star_K": {"0.10": 0, "0.16": 0}, "superconducting_temperature_anisotropic_K": 0.0, "sommerfeld_coefficient_with_phonon_enhancement_mJ_per_K2_per_mol_of_formula_units": 4.3, "states_of_both_spins_at_fermi_level_per_eV_per_atom": 0.3, "plasma_energy_eV": 5.7, "root_mean_square_fermi_speed_1e6_m_per_s": 0.83, "coupling_weighted_logarithmic_mean_phonon_energy_meV": 10, "coupling_weighted_root_mean_square_phonon_energy_meV": 16, "lambda_times_mean_square_phonon_energy_meV2": 59, "phonon_energy_below_which_half_of_lambda_lies_meV": 10, "highest_phonon_energy_meV": 40}, "structure": {"cell": {"a": 3.17, "c": 16.371}, "sites": [["Mg", "4e", 0, 0, 0.4112], ["Ir", "2a", 0, 0, 0], ["Ag", "4e", 0, 0, 0.1954]], "relaxed_in": "r²SCAN", "starting_structure": "a guess, made by putting other elements into another crystal's structure, and relaxing or resizing it with learned potentials"}, "ground_state": {"method": "r²SCAN", "program": "dft", "energy_above_hull_meV_per_atom": 4, "magnetic_order": "none"}, "notes_on_the_results": {"notes": ["The values aren't for the structure given, but for the one to which it relaxes again in PBEsol without spin–orbit coupling, where its volume is 1.9% smaller.", "With an eighth of the points on the mesh for the Fermi surface, λ comes out 1% higher. The full mesh's density of states is within 3% of the converged one. The phonons' own mesh wasn't refined. The phonons were calculated directly at none of the wavevectors that would double the primitive cell, so an instability there could be missed."]}, "run_times": {"this_property": ["PBEsol single point, 2 runs (5 atoms): 6 s (100 k-points) and 8 s (1,024 k-points) on 4 vCPUs (Intel Xeon).", "PBEsol relaxation (5 atoms, 576 k-points, 6 steps): 10 s on 4 vCPUs (Intel Xeon).", "PBEsol+SOC DFPT electron–phonon coupling with its ground state, Boltzmann resistivity and Eliashberg equations (5 atoms, 200 k-points, 25-point q-mesh, 5,400-point fine k- and q-mesh): 75 min on 60 vCPUs (Intel Xeon).", "Together these used 75 vCPU-hours."]}}